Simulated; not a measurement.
{"formula": "Sr4Au3Zn", "space_group": "Pmm2", "property": "Mössbauer parameters", "of": {"nucleus": "197Au"}, "method": {"name": "r²SCAN", "program": "dft", "known_error": "Those of linear gold(I) were 11 to 38% too small, and those of square-planar gold(III) up to 1.9 mm/s off, most of all where the measured one is near zero."}, "notes": ["Spin–orbit coupling is left out, which can move the gradients at and beside Au. In our tests it moved some heavy elements' by next to nothing, and Bi's in Bi₂Se₃ by over half.", "The line was fitted to shifts from −1.47 to +2.45 mm/s, so one outside that range may be further off."], "values": {"sites": {"Au1": {"isomer_shift_mm_per_s": null, "quadrupole_splitting_mm_per_s": 1.29, "Vzz_1e21_V_per_m2": 11.9, "asymmetry": 0.33, "Vzz_axis": "along a"}, "Au2": {"isomer_shift_mm_per_s": null, "quadrupole_splitting_mm_per_s": 1.26, "Vzz_1e21_V_per_m2": 11.5, "asymmetry": 0.5, "Vzz_axis": "along a"}, "Au3": {"isomer_shift_mm_per_s": null, "quadrupole_splitting_mm_per_s": 2.18, "Vzz_1e21_V_per_m2": 19.5, "asymmetry": 0.6, "Vzz_axis": "along a"}}}, "structure": {"cell": {"a": 4.386, "b": 4.64, "c": 11.736}, "sites": [["Sr", "1a", 0, 0, 0], ["Sr", "1b", 0, 0.5, 0.2869], ["Sr", "1c", 0.5, 0, 0.5034], ["Sr", "1d", 0.5, 0.5, 0.7772], ["Au", "1a", 0, 0, 0.7196], ["Au", "1b", 0, 0.5, 0.5642], ["Au", "1c", 0.5, 0, 0.2047], ["Zn", "1d", 0.5, 0.5, 0.0819]], "relaxed_in": "r²SCAN", "starting_structure": "a calculated one from the Alexandria database"}, "ground_state": {"method": "r²SCAN", "program": "dft", "energy_above_hull_meV_per_atom": 4, "magnetic_order": "none"}, "notes_on_the_results": {"notes": ["The parameters are for atoms at rest. Velocities are for the γ ray of 77.3 keV. The splitting has the sign of eQVzz, for the ground level's tabulated quadrupole moment Q of +547 mb (Stone, IAEA, INDC(NDS)-0833, 2021). A site's number counts its element's sites in the structure's order.", "At Au1 the isomer shift comes out as +6.54 mm/s.", "At Au2 the isomer shift comes out as +6.65 mm/s.", "At Au3 the isomer shift comes out as +6.24 mm/s.", "By Löwdin's projections in the DFT code, Au1's d orbitals hold 9.71 electrons, and dxy + dx²−y² − (dxz + dyz)/2 − dz² is 0.00, with z along the axis of Vzz; Au2's d orbitals hold 9.71 electrons, and dxy + dx²−y² − (dxz + dyz)/2 − dz² is 0.00, with z along the axis of Vzz; Au3's d orbitals hold 9.71 electrons, and dxy + dx²−y² − (dxz + dyz)/2 − dz² is −0.01, with z along the axis of Vzz. These counts move charge from anions to cations, so they compare only between sites with like neighbours, and to about 0.03 electron. A positive imbalance makes Vzz more positive, but uneven p orbitals, which aren't counted, often outweigh it.", "The isomer shift is against a source in Pt, from the density at the nucleus by a straight line that is fitted to the measured shifts of 12 sites. It misses those by nearly a fifth of their range, so the shift isn't given as a value."]}, "run_times": {"this_property": ["r²SCAN single point with electric field gradients (8 atoms, 1,680 k-points): 3.9 min on 4 vCPUs (Intel Xeon).", "r²SCAN single point with electric field gradients on a coarser k-mesh as a check (8 atoms, 792 k-points): 2.5 min on 4 vCPUs (Intel Xeon).", "r²SCAN single point (8 atoms, 384 k-points): 45 s on 4 vCPUs (AMD EPYC).", "Together these used 29 vCPU-minutes."]}}